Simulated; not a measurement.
{"formula": "BaRhRuO6", "space_group": "P312", "property": "surface energy and work function", "of": {"face": "(0 0 0 1)", "termination": "half a plane of Ba, with 3 O at 1.73 Å beneath it as cut"}, "method": {"name": "r²SCAN on a slab", "program": "dft", "known_error": "In our r²SCAN tests on four faces of Fe and Ni, work functions were 0.25 to 1.0 eV too low, and Fe's mean surface energy matched measurement; other magnets' are untested."}, "notes": ["The slab was started in the crystal's magnetic order, and no other was tried at the face.", "The surface stress is rough: in our test on one face of a metal, it went from 0.8 to 1.9 N/m with the mesh and the thickness.", "The moments are sizes, for each element's outermost atoms, however deep those lie. Each is within a sphere whose radius is about 0.4 of its atom's shortest bond, so a change in that bond at the face changes the value by that alone.", "The cut leaves half of one plane on each side, and a face that ends in a whole plane can have very different values.", "The cut breaks 12.6 Ba–O (2.68 Å) bonds per nm², for the two new faces together.", "The slab is bare and stoichiometric. A learned potential (PET-OMat) chose its cut and starting positions, from which r²SCAN relaxed it. A reconstruction may have been missed, and no other thickness was tried.", "The remaining notes are on the crystal's structure and ground state.", "The ground state leaves out spin–orbit coupling, which is strong on Rh and Ru, and can change or remove the moments, and with them the order and any gap.", "r²SCAN can choose the wrong magnetic order, or give one to a crystal that really has none."], "caution": "The crystal's structure or ground state is in some doubt; see the notes after the results.", "values": {"surface_energy_J_per_m2": 0.76, "work_function_eV": 3.04, "tensile_surface_stress_averaged_over_directions_N_per_m": -0.6, "outer_atoms_move_out_from_slab_middle_A": {"Ba": -0.47}, "moment_within_spheres_of_topmost_atoms_μB": {"Rh": 0.47, "Ru": 1.02}, "their_moment_within_spheres_in_the_crystal_μB": {"Rh": 0.53, "Ru": 1.11}}, "structure": {"cell": {"a": 5.246, "c": 5.595}, "sites": [["Ba", "1a", 0, 0, 0], ["Rh", "1d", "1/3", "2/3", 0.5], ["Ru", "1f", "2/3", "1/3", 0.5], ["O", "6l", 0.3936, 0.0052, 0.3091]], "relaxed_in": "r²SCAN", "starting_structure": "a calculated one from the Alexandria database", "slab": {"atoms": 36, "thickness_A": 11.2, "surface_cell": {"a": 5.25, "b": 9.09, "gamma": 90.0}}}, "ground_state": {"method": "r²SCAN", "program": "dft", "energy_above_hull_meV_per_atom": 21, "magnetic_order": "antiferromagnetic"}, "notes_on_the_results": {"notes": ["The remaining notes are on the crystal's structure and ground state.", "Without a U, the gap in r²SCAN of a compound with moments on an open d shell can be several times too narrow."]}, "run_times": {"this_property": ["The learned potential PET-OMat, first guess at the structure, which DFT may not use (18 atoms): 10 s on 4 vCPUs (AMD EPYC).", "The learned potential PET-OMat, screening and relaxations of candidate slabs, 4 runs: from 1.9 min (at most 96 atoms, 1 face) to 6.7 min (at most 200 atoms, 5 faces) on 16 vCPUs, summing to 15 min.", "r²SCAN relaxation in a fixed cell, 4 runs (spin-polarised, cell with vacuum): from 2.9 min (36 atoms, 28 k-points, 6 steps) to 7.8 min (54 atoms, 21 k-points, 8 steps) on 16 vCPUs (AMD EPYC), summing to 19 min.", "r²SCAN single point, 7 runs (spin-polarised): from 2.9 min (18 atoms, 836 k-points) to 6.3 min (54 atoms, 55 k-points, cell with vacuum) on 16 vCPUs (AMD EPYC), summing to 30 min.", "r²SCAN single point with band energies, 2 runs (54 atoms, bands at 22 k-points, spin-polarised, cell with vacuum): 5.8 min (44 k-points) and 6.7 min (55 k-points) on 16 vCPUs (AMD EPYC).", "Together these used 21 vCPU-hours.", "These runs were for 4 cuts of its faces together."]}}